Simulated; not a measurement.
{"material": "amorphous SiO₂/largely crystalline HfO₂ with an oxide layer of 75% Gd and 25% Ca", "family": "dipole layers between amorphous silica and largely crystalline hafnia", "design": {"dopant": "Gd", "codopant": "Ca", "share": 25}, "added_cations_1e14_per_cm2": {"Ca": 1.81, "Gd": 5.44}, "method": "Learned potentials made this structure. NEP89 quenched the two films, and PET-MAD relaxed them, and then, with every mass set to 25 u, melted the middle of the stack at 5000 K, held it at 3200 K for 4.5 ps, cooled it to 1400 K in 9 ps and then to 100 K, and relaxed it. r²SCAN in VASP at 420 eV (PAW, Γ point, dipole correction) then relaxed it for up to 12 steps, towards 0.12 eV/Å. Atoms tagged 0 stayed where the potentials put them, and those tagged 2 moved as one body. A threshold shift is the vacuum step of a blank, which is the same stack with a layer of HfO₂, less this stack's. The learned potential is poor for open 4f shells, so it melted Y in place of Gd, and only the DFT relaxation tells the two apart. There Gd is trivalent, with its 4f electrons held in the core, so their levels are left out of the gap. Our DFT code has no PAW file of Eu, Gd or Yb with 4f in the core, so VASP calculated these cells. The undoped ones are our DFT code's.", "check_against_measurements": "This method missed its check: for six elements, differences between mean shifts were 0.32 V off, where 0.25 was allowed and predicting no change gives 0.44. That supports a large change's direction, and not its size. The other quantities are unchecked. No measured shift was compared for Ca. Measured with Gd alone, in other stacks: about −0.35 V from a cap of unknown dose, though +0.11 V without the gate's silicon overlayer (Caraveo-Frescas et al., Applied Physics Letters, 2012).", "limits": "There is no silicon channel, gate metal or fixed charge, and the layer was put at the interface by hand. The potentials have no explicit long-range electrostatics. PET-MAD's energies favour large dipoles more than r²SCAN's do, so it probably exaggerates differences between layers. The slab's free faces can set its gap. The melt's height is fixed by an assumed volume for each oxide, which the added thickness mostly repeats.", "note": "This is one small glass. Its step scatters from glass to glass by 0.6 to 1.2 V, depending on the layer, so only the mean of many is a prediction. A state's shares are of its weight inside VASP's PAW spheres, and another division would give other shares.", "zero_of_the_shifts": "The blank only adds HfO₂ to HfO₂, which should shift nothing, yet its vacuum step lies 0.26 ± 0.05 V from that of the stack with no layer, for an unknown cause. So the zero of these shifts is unsure by about that much, and those from the blank were mostly more negative than the measured ones.", "threshold_shift_of_all_cells_V": {"mean": -0.67, "standard_error": 0.079, "cells": 127, "mean_from_the_stack_with_no_layer": -0.409}, "r2SCAN": {"vacuum_step_hafnia_less_silica_eV": -1.077, "slab_gap_eV": 3.942, "highest_filled_state_shares": {"O": 0.93, "Si": 0.0, "Hf": 0.05, "Gd": 0.02, "Ca": 0.0}, "lowest_empty_state_shares": {"O": 0.13, "Si": 0.0, "Hf": 0.87, "Gd": 0.0, "Ca": 0.0}, "threshold_shift_V": -0.262, "largest_force_left_eV_per_angstrom": 0.617, "dopants": {"Ca": {"effective_coordination_number": 5.49, "oxygen_bond_angstrom": 2.334, "share_of_its_oxygens_on_Si": 0.58, "share_of_its_oxygens_on_Hf": 0.58}, "Gd": {"effective_coordination_number": 5.41, "oxygen_bond_angstrom": 2.278, "share_of_its_oxygens_on_Si": 0.52, "share_of_its_oxygens_on_Hf": 0.61}}, "Si_O_Si_bridges": 40, "oxygens_on_one_Si": 16, "O_O_bonds": 0}, "structure_from_the_learned_potentials": {"cell_angstrom": [10.5, 10.5, 29.0], "elements": "O Si O O O O Si O O O Si O O O Si O O Si O Si O Si O O O Si O Si Si O Si Si O O O O Si O O O O O Si O O O O O Si Si Si Si O O O O O O O O Si O O Si Si Si O O Si O Si O Hf O O O Hf Hf Hf O O O Hf Hf O O O Hf Hf O O Hf O O O O Hf O O Hf Hf Hf O O O O O O Hf O Hf O O O O O Hf O Hf Hf O Hf O Hf O O O O O O Hf O Hf O O O O O Hf Hf O O O O Gd O O O O Gd O O O Ca Gd Ca Gd O O Gd O O Gd", "tags": "1010111101100101101110101000101111011100001000010010101001000001011011002222222111221221121211111221122211222111212121212121212122112212121112111111111111111111111", "positions_angstrom": [[8.825, 3.248, 13.346], [9.276, 6.598, 8.91], [1.602, 0.033, 10.741], [2.996, 5.014, 5.192], [0.877, 5.58, 10.855], [7.797, 0.01, 13.773], [2.136, 3.129, 13.056], [8.742, 7.851, 15.285], [1.563, 6.036, 6.924], [8.986, 6.488, 10.494], [0.158, 9.897, 11.129], [9.256, 2.443, 7.477], [2.486, 1.594, 8.917], [5.594, 4.076, 18.323], [8.118, 1.306, 7.366], [7.021, 10.095, 11.118], [5.141, 3.247, 11.995], [5.619, 5.34, 8.464], [10.344, 10.131, 12.691], [2.937, 0.436, 9.934], [2.837, 4.298, 13.966], [3.418, 9.474, 7.447], [4.164, 0.976, 10.849], [8.483, 7.932, 8.391], [9.198, 2.433, 19.947], [4.455, 5.193, 5.895], [5.246, 6.572, 5.533], [1.819, 4.564, 6.26], [10.418, 2.497, 18.81], [4.248, 5.209, 7.553], [6.65, 10.053, 12.726], [0.683, 4.005, 10.416], [0.898, 2.681, 13.98], [0.404, 8.295, 11.03], [0.328, 7.123, 8.856], [7.388, 4.571, 11.595], [7.992, 8.09, 16.678], [1.762, 3.298, 11.44], [0.644, 3.569, 8.764], [4.739, 2.2, 7.61], [10.146, 8.079, 6.482], [4.772, 8.794, 6.871], [10.377, 6.784, 11.351], [6.522, 4.073, 7.944], [7.016, 1.912, 6.332], [3.622, 9.763, 9.049], [6.17, 6.789, 7.991], [7.789, 1.975, 11.264], [5.922, 2.996, 6.853], [5.887, 7.631, 6.618], [7.905, 0.704, 10.268], [8.675, 8.676, 6.966], [6.026, 8.648, 13.231], [8.685, 10.321, 7.014], [9.688, 3.579, 10.83], [0.257, 4.085, 6.157], [2.465, 3.141, 6.781], [10.005, 6.814, 12.915], [2.119, 8.528, 7.3], [7.323, 1.287, 8.781], [10.026, 3.853, 7.61], [3.101, 0.407, 6.714], [5.366, 3.873, 5.593], [5.766, 4.722, 11.553], [0.922, 7.451, 7.362], [8.45, 3.349, 11.817], [5.438, 5.718, 12.775], [9.201, 5.213, 8.011], [4.536, 1.728, 12.201], [5.351, 5.21, 10.059], [3.167, 1.871, 7.462], [7.318, 8.254, 6.128], [9.472, 2.468, 22.278], [8.117, 9.472, 23.738], [2.866, 5.968, 23.748], [8.116, 5.968, 23.74], [9.485, 5.967, 22.271], [6.815, 4.216, 23.377], [9.484, 9.469, 22.269], [6.521, 6.108, 19.718], [3.121, 4.19, 17.618], [6.697, 9.346, 19.451], [1.57, 7.718, 23.378], [6.822, 7.719, 23.369], [2.401, 8.718, 14.614], [8.058, 0.732, 21.788], [5.667, 2.47, 23.806], [2.354, 10.319, 16.081], [7.904, 7.608, 19.711], [2.808, 4.211, 21.797], [1.448, 9.306, 19.96], [1.562, 0.72, 23.385], [6.04, 1.02, 17.935], [4.056, 9.529, 20.131], [0.472, 10.49, 15.324], [10.259, 5.049, 15.933], [5.319, 6.018, 17.897], [0.414, 2.468, 23.808], [5.337, 4.216, 21.993], [5.217, 9.619, 18.052], [4.353, 2.41, 17.587], [4.232, 5.969, 22.276], [0.089, 4.216, 21.995], [5.677, 5.974, 23.798], [1.477, 9.15, 17.407], [0.831, 1.128, 19.018], [2.821, 7.72, 21.794], [5.336, 0.722, 21.993], [4.22, 2.47, 22.285], [3.572, 0.394, 18.039], [2.616, 0.523, 19.79], [7.197, 4.919, 15.068], [5.678, 9.467, 23.799], [9.146, 8.088, 17.923], [5.347, 7.72, 21.982], [0.791, 3.764, 19.379], [6.815, 0.721, 23.377], [4.247, 7.762, 18.185], [4.232, 9.47, 22.277], [10.39, 9.723, 18.569], [2.858, 2.471, 23.766], [2.796, 7.743, 19.665], [8.059, 4.209, 21.789], [7.323, 4.164, 19.695], [0.425, 5.972, 23.802], [8.94, 0.511, 18.142], [2.866, 9.471, 23.75], [3.496, 2.47, 19.806], [0.088, 0.723, 21.994], [2.807, 0.732, 21.799], [8.604, 3.94, 16.056], [3.931, 5.963, 20.139], [1.564, 4.216, 23.384], [8.109, 2.47, 23.757], [4.729, 6.194, 15.905], [0.099, 7.719, 21.985], [5.27, 2.612, 15.819], [8.072, 7.721, 21.784], [7.624, 0.748, 19.596], [2.639, 4.437, 19.582], [9.197, 9.382, 20.208], [0.424, 9.466, 23.801], [2.699, 1.852, 16.313], [8.302, 4.34, 17.99], [1.528, 3.681, 15.928], [4.502, 9.762, 15.981], [9.153, 6.066, 20.14], [6.957, 9.336, 16.658], [6.621, 2.388, 20.11], [6.562, 0.804, 15.578], [8.286, 2.014, 15.666], [1.653, 6.271, 19.069], [9.441, 0.075, 10.211], [7.799, 6.427, 13.52], [4.438, 8.04, 14.664], [10.223, 5.695, 18.197], [9.665, 1.291, 14.087], [7.053, 6.95, 17.403], [3.208, 1.887, 13.086], [0.215, 8.545, 14.272], [5.544, 0.783, 13.063], [10.359, 2.805, 17.231], [5.07, 4.452, 14.626]]}, "structure_after_r2SCAN": {"cell_angstrom": [10.5, 10.5, 29.0], "elements": "O Si O O O O Si O O O Si O O O Si O O Si O Si O Si O O O Si O Si Si O Si Si O O O O Si O O O O O Si O O O O O Si Si Si Si O O O O O O O O Si O O Si Si Si O O Si O Si O Hf O O O Hf Hf Hf O O O Hf Hf O O O Hf Hf O O Hf O O O O Hf O O Hf Hf Hf O O O O O O Hf O Hf O O O O O Hf O Hf Hf O Hf O Hf O O O O O O Hf O Hf O O O O O Hf Hf O O O O Gd O O O O Gd O O O Ca Gd Ca Gd O O Gd O O Gd", "tags": "1010111101100101101110101000101111011100001000010010101001000001011011002222222111221221121211111221122211222111212121212121212122112212121112111111111111111111111", "positions_angstrom": [[8.792, 3.452, 13.351], [9.276, 6.598, 8.91], [1.526, -0.06, 10.693], [2.996, 5.014, 5.192], [0.774, 5.552, 10.889], [7.662, -0.173, 13.69], [1.913, 2.978, 12.958], [8.145, 7.757, 14.979], [1.563, 6.036, 6.924], [8.887, 6.463, 10.459], [0.077, 9.896, 11.202], [9.256, 2.443, 7.477], [2.486, 1.594, 8.917], [5.286, 4.061, 17.805], [8.118, 1.306, 7.366], [6.908, 10.112, 11.029], [4.988, 3.195, 11.913], [5.619, 5.34, 8.464], [10.264, 10.219, 12.749], [2.862, 0.398, 9.921], [2.486, 4.272, 13.762], [3.418, 9.474, 7.447], [4.075, 0.898, 10.845], [8.483, 7.932, 8.391], [8.732, 2.501, 19.328], [4.455, 5.193, 5.895], [5.246, 6.572, 5.533], [1.819, 4.564, 6.26], [9.787, 2.505, 18.007], [4.248, 5.209, 7.553], [6.503, 10.004, 12.622], [0.58, 3.986, 10.395], [0.694, 2.458, 13.843], [0.237, 8.263, 11.168], [0.328, 7.123, 8.856], [7.213, 4.542, 11.574], [7.365, 7.988, 16.343], [1.626, 3.175, 11.339], [0.644, 3.569, 8.764], [4.739, 2.2, 7.61], [10.146, 8.079, 6.482], [4.772, 8.794, 6.871], [10.234, 6.721, 11.392], [6.522, 4.073, 7.944], [7.016, 1.912, 6.332], [3.622, 9.763, 9.049], [6.17, 6.789, 7.991], [7.784, 1.956, 11.346], [5.922, 2.996, 6.853], [5.887, 7.631, 6.618], [7.869, 0.724, 10.287], [8.675, 8.676, 6.966], [5.754, 8.624, 12.998], [8.685, 10.321, 7.014], [9.559, 3.628, 10.769], [0.257, 4.085, 6.157], [2.465, 3.141, 6.781], [9.705, 6.672, 12.894], [2.119, 8.528, 7.3], [7.323, 1.287, 8.781], [10.026, 3.853, 7.61], [3.101, 0.407, 6.714], [5.366, 3.873, 5.593], [5.587, 4.664, 11.495], [0.922, 7.451, 7.362], [8.366, 3.402, 11.827], [5.127, 5.716, 12.6], [9.201, 5.213, 8.011], [4.41, 1.695, 12.172], [5.246, 5.18, 10.004], [3.167, 1.871, 7.462], [7.318, 8.254, 6.128], [8.895, 2.538, 21.753], [7.54, 9.542, 23.213], [2.289, 6.038, 23.223], [7.54, 6.037, 23.214], [8.908, 6.037, 21.746], [6.238, 4.285, 22.852], [8.907, 9.539, 21.744], [5.954, 6.051, 19.405], [2.853, 4.417, 17.321], [6.137, 9.37, 19.104], [0.993, 7.787, 22.853], [6.245, 7.788, 22.844], [1.934, 8.813, 14.494], [7.481, 0.802, 21.263], [5.09, 2.54, 23.281], [1.934, 10.35, 15.954], [7.272, 7.592, 19.212], [2.231, 4.28, 21.272], [0.752, 9.466, 19.637], [0.985, 0.79, 22.86], [5.515, 1.01, 17.64], [3.411, 9.576, 19.668], [-0.178, 10.207, 15.701], [9.951, 5.22, 15.59], [4.617, 5.961, 17.735], [-0.163, 2.538, 23.282], [4.76, 4.286, 21.468], [4.639, 9.606, 17.78], [3.916, 2.443, 17.312], [3.655, 6.038, 21.75], [-0.488, 4.285, 21.47], [5.1, 6.043, 23.273], [1.282, 8.98, 17.37], [0.26, 1.177, 18.348], [2.244, 7.79, 21.268], [4.759, 0.792, 21.468], [3.643, 2.539, 21.759], [3.076, 0.453, 17.72], [1.938, 0.601, 19.335], [6.819, 5.118, 14.738], [5.101, 9.536, 23.274], [8.604, 8.144, 17.493], [4.77, 7.79, 21.456], [0.283, 3.794, 18.328], [6.238, 0.791, 22.852], [3.686, 7.83, 17.78], [3.655, 9.54, 21.752], [9.834, 9.791, 18.007], [2.281, 2.541, 23.241], [2.076, 7.917, 19.101], [7.482, 4.279, 21.264], [6.932, 4.188, 19.147], [-0.152, 6.042, 23.277], [8.335, 0.587, 17.563], [2.289, 9.541, 23.224], [2.88, 2.552, 19.387], [-0.489, 0.792, 21.469], [2.23, 0.802, 21.274], [8.286, 4.07, 15.462], [3.387, 5.981, 19.567], [0.987, 4.285, 22.859], [7.532, 2.54, 23.232], [4.262, 6.283, 15.677], [-0.478, 7.789, 21.46], [4.694, 2.543, 15.517], [7.495, 7.79, 21.259], [7.11, 0.782, 19.127], [1.978, 4.519, 19.164], [8.62, 9.558, 19.658], [-0.153, 9.535, 23.276], [2.18, 1.908, 16.128], [8.014, 4.282, 17.465], [1.191, 3.864, 15.691], [3.969, 9.901, 15.704], [8.551, 6.084, 19.65], [6.263, 9.175, 16.295], [6.181, 2.46, 19.661], [6.095, 0.789, 15.378], [7.561, 2.23, 15.18], [0.996, 6.303, 18.847], [9.383, 0.052, 10.24], [7.322, 6.628, 13.159], [4.041, 8.117, 14.451], [9.668, 5.886, 17.72], [9.371, 1.278, 14.305], [6.53, 6.896, 17.246], [3.073, 1.824, 13.038], [-0.249, 8.453, 14.189], [5.448, 0.768, 13.006], [9.816, 2.582, 16.355], [4.716, 4.512, 14.508]]}, "run_times": ["melt and quench of 2 cells with the learned potential PET-MAD, 64 runs (163 atoms): 2,271 to 5,568 s each on 4 vCPUs (AMD EPYC, Intel Xeon).", "r²SCAN relaxation in VASP, 127 runs (163 atoms): 936 to 10,244 s each on 16 vCPUs (AMD EPYC, Intel Xeon).", "HSE06 single point in VASP, 4 runs (163 atoms): 1,462 to 2,427 s each on 16 vCPUs (AMD EPYC, Intel Xeon)."]}